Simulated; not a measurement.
{"formula": "NbTeS4", "space_group": "P-1", "property": "refractive index and optical absorption", "method": {"name": "r²SCAN+rVV10 by independent particles, moved to HSE06's gap, without excitons, local fields, phonons or spin–orbit coupling", "program": "dft", "known_error": "In our tests on 54 crystals with direct gaps over 1.2 eV, it missed the refractive index measured below the gap by 3% on average, while Abbe numbers were about a quarter too high, and absorption near the edge was often only half the measured."}, "notes": ["Local fields would lower the index and the absorption most for light polarised perpendicular to its layers. In our tests on four layered semiconductors, that index less the one within the layers was 0.2 to 0.6 too high, so a large birefringence may be half the real one, and a small one many times too small or of the wrong sign. If p, d or f levels of Te form a band edge, spin–orbit coupling mixes them, which can brighten a weak or forbidden transition, though not one that parity forbids, and can shrink the spread between polarisations.", "The onsets share the error of HSE06's gap. In our tests on 150 semiconductors to which it gave 1 to 4 eV, HSE06 missed the measured gap by 0.3 eV on average, and was up to about 1 eV too narrow in ionic ones.", "Coordinates of k are in the reciprocal axes of the conventional cell."], "caution": "Some of these results are doubtful; see the notes after them.", "values": {"refractive_index_at_long_wavelengths": 3.28, "electronic_permittivity": 10.7, "refractive_index_at_589_nm": 2.89, "refractive_index_at_589_nm_by_polarisation": {"at 52° from b": 2.53, "at 40° from b": 2.93, "at 22° from c": 3.34}, "birefringence_at_long_wavelengths": 1.059, "birefringence_at_589_nm": 0.818, "abbe_number": null, "onset_of_direct_absorption_at_1_per_μm_eV": 1.24, "onset_above_band_gap_eV": 0.2, "onset_of_direct_absorption_at_10_per_μm_eV": 1.4, "direct_absorption_at_589_nm_per_μm": 16, "efficiency_of_an_ideal_solar_cell_0.5_μm_thick_by_direct_absorption_percent": 26.5}, "structure": {"cell": {"a": 6.283, "b": 6.405, "c": 8.461, "alpha": 103.22, "beta": 116.81, "gamma": 95.66}, "sites": [["Nb", "2i", 0.2224, 0.4994, 0.5], ["Te", "2i", 0.305, 0.8203, 0.956], ["S", "2i", 0.1452, 0.4172, 0.7544], ["S", "2i", 0.1206, 0.8481, 0.6401], ["S", "2i", 0.3284, 0.4001, 0.2348], ["S", "2i", 0.4524, 0.7266, 0.3848]], "relaxed_in": "r²SCAN+rVV10", "starting_structure": "a calculated one from the Alexandria database"}, "ground_state": {"method": "r²SCAN+rVV10", "program": "dft", "energy_above_hull_meV_per_atom": 80, "magnetic_order": "none"}, "notes_on_the_results": {"notes": ["Every transition is moved up by 0.55 eV, which makes the least direct gap 1.18 eV, as in HSE06. The band gap in HSE06 is 1.04 eV, and without phonons nothing is absorbed between the two.", "The transition across r²SCAN+rVV10's least direct gap, at the zone-boundary point k = (0.5, 0.5, −0.5), is weak: its Kane energy 2|p|²/m is 0.08 eV, as a mean over polarisations. The first transition at that point whose mean Kane energy is 1 eV or more lies 0.23 eV higher.", "Some polarisation reaches 1 per μm at 1.22 eV, and at 1.35 eV all of them do, a spread of 0.13 eV. The first polarisation lies at 32° from a and the last at 17° from c, 86° apart.", "Up to 8 eV, the mean ε₂, smoothed by 0.1 eV, has peaks of 11 at 1.7 eV and 10 at 6.1 eV.", "Light of 589 nm lies above the direct gap, so the index there is the real part of a complex one, which we haven't tested and which can change fast with the wavelength. The mean index rises by 0.5549 from 656 to 486 nm, for an Abbe number of 3.4, which doesn't count, since the crystal absorbs at or near those wavelengths.", "Sunlight (AM1.5G) offers 45.9 mA/cm² above the band gap of 1.04 eV, of which a film 500 nm thick on a mirror, with no reflection at its front, absorbs 38.5 by direct transitions. With only the radiative loss of a perfect absorber with that gap, a film's efficiency would be 26.5%.", "The remaining notes are on the crystal's structure and ground state.", "The crystal's relaxation moved far from the starting structure.", "In r²SCAN+rVV10, a gap as narrow as this crystal's is often half the real one, or less."]}, "run_times": {"this_property": ["HSE06 single point with band energies (12 atoms, 75 k-points, bands at 10 k-points): 24 s on 32 vCPUs (AMD EPYC).", "r²SCAN+rVV10 single point with independent-particle optics (12 atoms, 120 k-points, 60-point k-mesh for the optics, 117 bands, k·p interpolation between the k-points): 30 s on 16 vCPUs (AMD EPYC).", "r²SCAN+rVV10 single point with independent-particle optics (12 atoms, 120 k-points, 1 k-point for the optics, 29 empty bands): 15 s on 16 vCPUs (AMD EPYC).", "Together these used 25 vCPU-minutes."]}}